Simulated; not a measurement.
{"series": "A molecule breaks one of a surface atom's bonds (the etchant: HF; the proton's relay: none; the surface: β-Si₃N₄(0001) with 6.0 NH₂ and 6.0 NH per nm²; the site: 1; the atom's end groups at first: F; the reacting element: Zr; the kind of bond: one to the solid; the earlier steps' gas: HF)", "what_changes": "the number of earlier steps on that atom", "about": "These values are gathered from the members' own records, and the series may have further members that aren't given here. A pair of members is compared in the methods that have both. The methods disagree on it if two put it in opposite orders, each by more than any stated margin, and it's otherwise too close to tell if one is within that margin. Signs are counted likewise. A percentage is null where the mean size is within the margin. Agreement between methods doesn't show that they're right.", "quantities": [{"quantity": "the barrier from the lowest earlier minimum on the surface to the saddle, in eV", "methods_and_checks": [{"for": ["0, (*N)₂(*NH)ZrF, bond to *NH (a back bond)", "2, (*N)ZrF₃, bond to *N (a back bond)"], "about": "Plane-wave PAW DFT on slabs in VASP 6.6.1, with no zero-point terms. A learned potential proposed the structures, r²SCAN+rVV10 converged them, and any other method is a single point on those. Where 17 saddles from the same search were set against experiments, mostly for small molecules on silicon and metals, r²SCAN+rVV10's energy from the gas was off by 0.38 eV on average (70% of their mean size), and too low in 16. Against seven measured activation energies of eliminations from silanes, halodisilanes and germanes in the gas, r²SCAN+rVV10 with zero-point terms was off by 0.18 eV on average (8%), and missed our mark on the changes between like reactions (0.28 eV off, or about 100% of their mean size). On those molecules ωB97M-V (7%) and CCSD(T) (5%) met our marks. The highest step of one atom's removal didn't predict the measured activation energies of eight whole etches of Si and SiO₂, and missed our mark. Three of those, all by halogens or their atoms, had a stage for which no path to a stable product was found, and the other five were off by 0.8 eV on average (about 80%). These checks, and any counts of repeated searches, are from calculations in our DFT code, another code. The quickest 26 of 28 steps that were searched afresh in both codes had the same sort of outcome, though in one a search found only a part of the path. Their r²SCAN+rVV10 barriers and other energies differed by a mean 0.018 eV (under 2%), and by at most 0.05 eV but for two reaction energies (0.13 and 0.28 eV), whose searches probably found different products. The other 2 weren't compared. RPBE has no dispersion term, so can put a state that dispersion binds, as it does a large adsorbed molecule, far too high. The methods' agreement is therefore also counted without it. A value “on a cluster” is a hybrid's on the slab, corrected to the named method on a cluster that is cut from it, and so isn't independent of that hybrid's."}, {"for": ["1, (*N)₂ZrF₂, bond to *N (a back bond)"], "about": "Plane-wave PAW DFT on slabs in VASP 6.6.1, with no zero-point terms. A learned potential proposed the structures, r²SCAN+rVV10 converged them, and any other method is a single point on those. Where 17 saddles from the same search were set against experiments, mostly for small molecules on silicon and metals, r²SCAN+rVV10's energy from the gas was off by 0.38 eV on average (70% of their mean size), and too low in 16. Against seven measured activation energies of eliminations from silanes, halodisilanes and germanes in the gas, r²SCAN+rVV10 with zero-point terms was off by 0.18 eV on average (8%), and missed our mark on the changes between like reactions (0.28 eV off, or about 100% of their mean size). On those molecules ωB97M-V (7%) and CCSD(T) (5%) met our marks. The highest step of one atom's removal didn't predict the measured activation energies of eight whole etches of Si and SiO₂, and missed our mark. Three of those, all by halogens or their atoms, had a stage for which no path to a stable product was found, and the other five were off by 0.8 eV on average (about 80%). These checks, and any counts of repeated searches, are from calculations in our DFT code, another code. The quickest 26 of 28 steps that were searched afresh in both codes had the same sort of outcome, though in one a search found only a part of the path. Their r²SCAN+rVV10 barriers and other energies differed by a mean 0.018 eV (under 2%), and by at most 0.05 eV but for two reaction energies (0.13 and 0.28 eV), whose searches probably found different products. The other 2 weren't compared. RPBE has no dispersion term, so can put a state that dispersion binds, as it does a large adsorbed molecule, far too high. The methods' agreement is therefore also counted without it."}], "members": [{"member": "0, (*N)₂(*NH)ZrF, bond to *NH (a back bond)", "note": "Its own record lists a doubt. The bond may stay as a dative one, so this is an addition across it.", "r²SCAN+rVV10": 0.61, "HSE06-D3(BJ)": 0.65, "rev-vdW-DF2": 0.68, "RPBE": 0.7, "ωB97M-V on a cluster": 0.61}, {"member": "1, (*N)₂ZrF₂, bond to *N (a back bond)", "note": "Only a later part of the step has a saddle."}, {"member": "2, (*N)ZrF₃, bond to *N (a back bond)", "note": "Its own record lists a doubt.", "r²SCAN+rVV10": 1.04, "HSE06-D3(BJ)": 1.22, "rev-vdW-DF2": 1.11, "RPBE": 1.12, "ωB97M-V on a cluster": 1.22}], "agreement": {"margin": 0.03, "all methods but RPBE and ωB97M-V on a cluster": {"on_each_member's_sign": {"agree": 2, "disagree": 0}, "on_each_pair's_order": {"agree": 1, "disagree": 0}}, "all methods": {"on_each_member's_sign": {"agree": 2, "disagree": 0}, "on_each_pair's_order": {"agree": 1, "disagree": 0}}, "HSE06-D3(BJ) against r²SCAN+rVV10": {"on_each_member's_sign": {"agree": 2, "disagree": 0}, "on_each_pair's_order": {"agree": 1, "disagree": 0}, "mean_difference": 0.11, "mean_absolute_difference_as_percent_of_the_mean_size": 13.3, "mean_absolute_difference_in_changes_between_members_as_percent_of_their_mean_size": 32.6}, "rev-vdW-DF2 against r²SCAN+rVV10": {"on_each_member's_sign": {"agree": 2, "disagree": 0}, "on_each_pair's_order": {"agree": 1, "disagree": 0}, "mean_difference": 0.07, "mean_absolute_difference_as_percent_of_the_mean_size": 8.5, "mean_absolute_difference_in_changes_between_members_as_percent_of_their_mean_size": 0.0}, "RPBE against r²SCAN+rVV10": {"on_each_member's_sign": {"agree": 2, "disagree": 0}, "on_each_pair's_order": {"agree": 1, "disagree": 0}, "mean_difference": 0.085, "mean_absolute_difference_as_percent_of_the_mean_size": 10.3, "mean_absolute_difference_in_changes_between_members_as_percent_of_their_mean_size": 2.3}, "ωB97M-V on a cluster against r²SCAN+rVV10": {"on_each_member's_sign": {"agree": 2, "disagree": 0}, "on_each_pair's_order": {"agree": 1, "disagree": 0}, "mean_difference": 0.09, "mean_absolute_difference_as_percent_of_the_mean_size": 10.9, "mean_absolute_difference_in_changes_between_members_as_percent_of_their_mean_size": 41.9}}}, {"quantity": "the largest rise on the whole way from the reactants to the products, any desorption included, in eV", "methods_and_checks": [{"for": ["0, (*N)₂(*NH)ZrF, bond to *NH (a back bond)", "2, (*N)ZrF₃, bond to *N (a back bond)"], "about": "Plane-wave PAW DFT on slabs in VASP 6.6.1, with no zero-point terms. A learned potential proposed the structures, r²SCAN+rVV10 converged them, and any other method is a single point on those. Where 17 saddles from the same search were set against experiments, mostly for small molecules on silicon and metals, r²SCAN+rVV10's energy from the gas was off by 0.38 eV on average (70% of their mean size), and too low in 16. Against seven measured activation energies of eliminations from silanes, halodisilanes and germanes in the gas, r²SCAN+rVV10 with zero-point terms was off by 0.18 eV on average (8%), and missed our mark on the changes between like reactions (0.28 eV off, or about 100% of their mean size). On those molecules ωB97M-V (7%) and CCSD(T) (5%) met our marks. The highest step of one atom's removal didn't predict the measured activation energies of eight whole etches of Si and SiO₂, and missed our mark. Three of those, all by halogens or their atoms, had a stage for which no path to a stable product was found, and the other five were off by 0.8 eV on average (about 80%). These checks, and any counts of repeated searches, are from calculations in our DFT code, another code. The quickest 26 of 28 steps that were searched afresh in both codes had the same sort of outcome, though in one a search found only a part of the path. Their r²SCAN+rVV10 barriers and other energies differed by a mean 0.018 eV (under 2%), and by at most 0.05 eV but for two reaction energies (0.13 and 0.28 eV), whose searches probably found different products. The other 2 weren't compared. RPBE has no dispersion term, so can put a state that dispersion binds, as it does a large adsorbed molecule, far too high. The methods' agreement is therefore also counted without it. A value “on a cluster” is a hybrid's on the slab, corrected to the named method on a cluster that is cut from it, and so isn't independent of that hybrid's."}, {"for": ["1, (*N)₂ZrF₂, bond to *N (a back bond)"], "about": "Plane-wave PAW DFT on slabs in VASP 6.6.1, with no zero-point terms. A learned potential proposed the structures, r²SCAN+rVV10 converged them, and any other method is a single point on those. Where 17 saddles from the same search were set against experiments, mostly for small molecules on silicon and metals, r²SCAN+rVV10's energy from the gas was off by 0.38 eV on average (70% of their mean size), and too low in 16. Against seven measured activation energies of eliminations from silanes, halodisilanes and germanes in the gas, r²SCAN+rVV10 with zero-point terms was off by 0.18 eV on average (8%), and missed our mark on the changes between like reactions (0.28 eV off, or about 100% of their mean size). On those molecules ωB97M-V (7%) and CCSD(T) (5%) met our marks. The highest step of one atom's removal didn't predict the measured activation energies of eight whole etches of Si and SiO₂, and missed our mark. Three of those, all by halogens or their atoms, had a stage for which no path to a stable product was found, and the other five were off by 0.8 eV on average (about 80%). These checks, and any counts of repeated searches, are from calculations in our DFT code, another code. The quickest 26 of 28 steps that were searched afresh in both codes had the same sort of outcome, though in one a search found only a part of the path. Their r²SCAN+rVV10 barriers and other energies differed by a mean 0.018 eV (under 2%), and by at most 0.05 eV but for two reaction energies (0.13 and 0.28 eV), whose searches probably found different products. The other 2 weren't compared. RPBE has no dispersion term, so can put a state that dispersion binds, as it does a large adsorbed molecule, far too high. The methods' agreement is therefore also counted without it."}], "members": [{"member": "0, (*N)₂(*NH)ZrF, bond to *NH (a back bond)", "note": "Its own record lists a doubt. The bond may stay as a dative one, so this is an addition across it.", "r²SCAN+rVV10": 0.61, "HSE06-D3(BJ)": 0.65, "rev-vdW-DF2": 0.68, "RPBE": 0.7, "ωB97M-V on a cluster": 0.61}, {"member": "1, (*N)₂ZrF₂, bond to *N (a back bond)", "note": "Only a later part of the step has a saddle."}, {"member": "2, (*N)ZrF₃, bond to *N (a back bond)", "note": "Its own record lists a doubt.", "r²SCAN+rVV10": 2.01, "HSE06-D3(BJ)": 1.92, "rev-vdW-DF2": 1.62, "RPBE": 1.12, "ωB97M-V on a cluster": 2.05}], "agreement": {"margin": 0.03, "all methods but RPBE and ωB97M-V on a cluster": {"on_each_member's_sign": {"agree": 2, "disagree": 0}, "on_each_pair's_order": {"agree": 1, "disagree": 0}}, "all methods": {"on_each_member's_sign": {"agree": 2, "disagree": 0}, "on_each_pair's_order": {"agree": 1, "disagree": 0}}, "HSE06-D3(BJ) against r²SCAN+rVV10": {"on_each_member's_sign": {"agree": 2, "disagree": 0}, "on_each_pair's_order": {"agree": 1, "disagree": 0}, "mean_difference": -0.025, "mean_absolute_difference_as_percent_of_the_mean_size": 5.0, "mean_absolute_difference_in_changes_between_members_as_percent_of_their_mean_size": 9.3}, "rev-vdW-DF2 against r²SCAN+rVV10": {"on_each_member's_sign": {"agree": 2, "disagree": 0}, "on_each_pair's_order": {"agree": 1, "disagree": 0}, "mean_difference": -0.16, "mean_absolute_difference_as_percent_of_the_mean_size": 17.6, "mean_absolute_difference_in_changes_between_members_as_percent_of_their_mean_size": 32.9}, "RPBE against r²SCAN+rVV10": {"on_each_member's_sign": {"agree": 2, "disagree": 0}, "on_each_pair's_order": {"agree": 1, "disagree": 0}, "mean_difference": -0.4, "mean_absolute_difference_as_percent_of_the_mean_size": 37.4, "mean_absolute_difference_in_changes_between_members_as_percent_of_their_mean_size": 70.0}, "ωB97M-V on a cluster against r²SCAN+rVV10": {"on_each_member's_sign": {"agree": 2, "disagree": 0}, "on_each_pair's_order": {"agree": 1, "disagree": 0}, "mean_difference": 0.02, "mean_absolute_difference_as_percent_of_the_mean_size": 1.5, "mean_absolute_difference_in_changes_between_members_as_percent_of_their_mean_size": 2.9}}}, {"quantity": "the saddle's energy from the gas, in eV", "methods_and_checks": [{"for": ["0, (*N)₂(*NH)ZrF, bond to *NH (a back bond)", "2, (*N)ZrF₃, bond to *N (a back bond)"], "about": "Plane-wave PAW DFT on slabs in VASP 6.6.1, with no zero-point terms. A learned potential proposed the structures, r²SCAN+rVV10 converged them, and any other method is a single point on those. Where 17 saddles from the same search were set against experiments, mostly for small molecules on silicon and metals, r²SCAN+rVV10's energy from the gas was off by 0.38 eV on average (70% of their mean size), and too low in 16. Against seven measured activation energies of eliminations from silanes, halodisilanes and germanes in the gas, r²SCAN+rVV10 with zero-point terms was off by 0.18 eV on average (8%), and missed our mark on the changes between like reactions (0.28 eV off, or about 100% of their mean size). On those molecules ωB97M-V (7%) and CCSD(T) (5%) met our marks. The highest step of one atom's removal didn't predict the measured activation energies of eight whole etches of Si and SiO₂, and missed our mark. Three of those, all by halogens or their atoms, had a stage for which no path to a stable product was found, and the other five were off by 0.8 eV on average (about 80%). These checks, and any counts of repeated searches, are from calculations in our DFT code, another code. The quickest 26 of 28 steps that were searched afresh in both codes had the same sort of outcome, though in one a search found only a part of the path. Their r²SCAN+rVV10 barriers and other energies differed by a mean 0.018 eV (under 2%), and by at most 0.05 eV but for two reaction energies (0.13 and 0.28 eV), whose searches probably found different products. The other 2 weren't compared. RPBE has no dispersion term, so can put a state that dispersion binds, as it does a large adsorbed molecule, far too high. The methods' agreement is therefore also counted without it. A value “on a cluster” is a hybrid's on the slab, corrected to the named method on a cluster that is cut from it, and so isn't independent of that hybrid's."}, {"for": ["1, (*N)₂ZrF₂, bond to *N (a back bond)"], "about": "Plane-wave PAW DFT on slabs in VASP 6.6.1, with no zero-point terms. A learned potential proposed the structures, r²SCAN+rVV10 converged them, and any other method is a single point on those. Where 17 saddles from the same search were set against experiments, mostly for small molecules on silicon and metals, r²SCAN+rVV10's energy from the gas was off by 0.38 eV on average (70% of their mean size), and too low in 16. Against seven measured activation energies of eliminations from silanes, halodisilanes and germanes in the gas, r²SCAN+rVV10 with zero-point terms was off by 0.18 eV on average (8%), and missed our mark on the changes between like reactions (0.28 eV off, or about 100% of their mean size). On those molecules ωB97M-V (7%) and CCSD(T) (5%) met our marks. The highest step of one atom's removal didn't predict the measured activation energies of eight whole etches of Si and SiO₂, and missed our mark. Three of those, all by halogens or their atoms, had a stage for which no path to a stable product was found, and the other five were off by 0.8 eV on average (about 80%). These checks, and any counts of repeated searches, are from calculations in our DFT code, another code. The quickest 26 of 28 steps that were searched afresh in both codes had the same sort of outcome, though in one a search found only a part of the path. Their r²SCAN+rVV10 barriers and other energies differed by a mean 0.018 eV (under 2%), and by at most 0.05 eV but for two reaction energies (0.13 and 0.28 eV), whose searches probably found different products. The other 2 weren't compared. RPBE has no dispersion term, so can put a state that dispersion binds, as it does a large adsorbed molecule, far too high. The methods' agreement is therefore also counted without it."}], "members": [{"member": "0, (*N)₂(*NH)ZrF, bond to *NH (a back bond)", "note": "Its own record lists a doubt. The bond may stay as a dative one, so this is an addition across it.", "r²SCAN+rVV10": -0.2, "HSE06-D3(BJ)": -0.05, "rev-vdW-DF2": -0.06, "RPBE": 0.28, "ωB97M-V on a cluster": -0.09}, {"member": "1, (*N)₂ZrF₂, bond to *N (a back bond)", "note": "Only a later part of the step has a saddle."}, {"member": "2, (*N)ZrF₃, bond to *N (a back bond)", "note": "Its own record lists a doubt.", "r²SCAN+rVV10": 0.16, "HSE06-D3(BJ)": 0.38, "rev-vdW-DF2": 0.27, "RPBE": 0.56, "ωB97M-V on a cluster": 0.38}], "agreement": {"margin": 0.03, "all methods but RPBE and ωB97M-V on a cluster": {"on_each_member's_sign": {"agree": 2, "disagree": 0}, "on_each_pair's_order": {"agree": 1, "disagree": 0}}, "all methods": {"on_each_member's_sign": {"agree": 1, "disagree": 1}, "on_each_pair's_order": {"agree": 1, "disagree": 0}}, "HSE06-D3(BJ) against r²SCAN+rVV10": {"on_each_member's_sign": {"agree": 2, "disagree": 0}, "on_each_pair's_order": {"agree": 1, "disagree": 0}, "mean_difference": 0.185, "mean_absolute_difference_as_percent_of_the_mean_size": 102.8, "mean_absolute_difference_in_changes_between_members_as_percent_of_their_mean_size": 19.4}, "rev-vdW-DF2 against r²SCAN+rVV10": {"on_each_member's_sign": {"agree": 2, "disagree": 0}, "on_each_pair's_order": {"agree": 1, "disagree": 0}, "mean_difference": 0.125, "mean_absolute_difference_as_percent_of_the_mean_size": 69.4, "mean_absolute_difference_in_changes_between_members_as_percent_of_their_mean_size": 8.3}, "RPBE against r²SCAN+rVV10": {"on_each_member's_sign": {"agree": 1, "disagree": 1}, "on_each_pair's_order": {"agree": 1, "disagree": 0}, "mean_difference": 0.44, "mean_absolute_difference_as_percent_of_the_mean_size": 244.4, "mean_absolute_difference_in_changes_between_members_as_percent_of_their_mean_size": 22.2}, "ωB97M-V on a cluster against r²SCAN+rVV10": {"on_each_member's_sign": {"agree": 2, "disagree": 0}, "on_each_pair's_order": {"agree": 1, "disagree": 0}, "mean_difference": 0.165, "mean_absolute_difference_as_percent_of_the_mean_size": 91.7, "mean_absolute_difference_in_changes_between_members_as_percent_of_their_mean_size": 30.6}}}, {"quantity": "the adsorption energy, in eV", "methods_and_checks": [{"for": ["0, (*N)₂(*NH)ZrF, bond to *NH (a back bond)", "2, (*N)ZrF₃, bond to *N (a back bond)"], "about": "Plane-wave PAW DFT on slabs in VASP 6.6.1, with no zero-point terms. A learned potential proposed the structures, r²SCAN+rVV10 converged them, and any other method is a single point on those. Where 17 saddles from the same search were set against experiments, mostly for small molecules on silicon and metals, r²SCAN+rVV10's energy from the gas was off by 0.38 eV on average (70% of their mean size), and too low in 16. Against seven measured activation energies of eliminations from silanes, halodisilanes and germanes in the gas, r²SCAN+rVV10 with zero-point terms was off by 0.18 eV on average (8%), and missed our mark on the changes between like reactions (0.28 eV off, or about 100% of their mean size). On those molecules ωB97M-V (7%) and CCSD(T) (5%) met our marks. The highest step of one atom's removal didn't predict the measured activation energies of eight whole etches of Si and SiO₂, and missed our mark. Three of those, all by halogens or their atoms, had a stage for which no path to a stable product was found, and the other five were off by 0.8 eV on average (about 80%). These checks, and any counts of repeated searches, are from calculations in our DFT code, another code. The quickest 26 of 28 steps that were searched afresh in both codes had the same sort of outcome, though in one a search found only a part of the path. Their r²SCAN+rVV10 barriers and other energies differed by a mean 0.018 eV (under 2%), and by at most 0.05 eV but for two reaction energies (0.13 and 0.28 eV), whose searches probably found different products. The other 2 weren't compared. RPBE has no dispersion term, so can put a state that dispersion binds, as it does a large adsorbed molecule, far too high. The methods' agreement is therefore also counted without it. A value “on a cluster” is a hybrid's on the slab, corrected to the named method on a cluster that is cut from it, and so isn't independent of that hybrid's."}, {"for": ["1, (*N)₂ZrF₂, bond to *N (a back bond)"], "about": "Plane-wave PAW DFT on slabs in VASP 6.6.1, with no zero-point terms. A learned potential proposed the structures, r²SCAN+rVV10 converged them, and any other method is a single point on those. Where 17 saddles from the same search were set against experiments, mostly for small molecules on silicon and metals, r²SCAN+rVV10's energy from the gas was off by 0.38 eV on average (70% of their mean size), and too low in 16. Against seven measured activation energies of eliminations from silanes, halodisilanes and germanes in the gas, r²SCAN+rVV10 with zero-point terms was off by 0.18 eV on average (8%), and missed our mark on the changes between like reactions (0.28 eV off, or about 100% of their mean size). On those molecules ωB97M-V (7%) and CCSD(T) (5%) met our marks. The highest step of one atom's removal didn't predict the measured activation energies of eight whole etches of Si and SiO₂, and missed our mark. Three of those, all by halogens or their atoms, had a stage for which no path to a stable product was found, and the other five were off by 0.8 eV on average (about 80%). These checks, and any counts of repeated searches, are from calculations in our DFT code, another code. The quickest 26 of 28 steps that were searched afresh in both codes had the same sort of outcome, though in one a search found only a part of the path. Their r²SCAN+rVV10 barriers and other energies differed by a mean 0.018 eV (under 2%), and by at most 0.05 eV but for two reaction energies (0.13 and 0.28 eV), whose searches probably found different products. The other 2 weren't compared. RPBE has no dispersion term, so can put a state that dispersion binds, as it does a large adsorbed molecule, far too high. The methods' agreement is therefore also counted without it."}], "members": [{"member": "0, (*N)₂(*NH)ZrF, bond to *NH (a back bond)", "note": "Its own record lists a doubt. The bond may stay as a dative one, so this is an addition across it.", "r²SCAN+rVV10": -0.81, "HSE06-D3(BJ)": -0.69, "rev-vdW-DF2": -0.74, "RPBE": -0.41, "ωB97M-V on a cluster": -0.66}, {"member": "1, (*N)₂ZrF₂, bond to *N (a back bond)", "note": "Its own record lists a doubt. Its path starts with one bond already parted, for which no saddle was located.", "r²SCAN+rVV10": -0.86, "HSE06-D3(BJ)": -0.76, "rev-vdW-DF2": -0.8, "RPBE": -0.45}, {"member": "2, (*N)ZrF₃, bond to *N (a back bond)", "note": "Its own record lists a doubt.", "r²SCAN+rVV10": -0.88, "HSE06-D3(BJ)": -0.84, "rev-vdW-DF2": -0.85, "RPBE": -0.55, "ωB97M-V on a cluster": -0.84}], "agreement": {"margin": 0.03, "all methods but RPBE and ωB97M-V on a cluster": {"on_each_member's_sign": {"agree": 3, "disagree": 0}, "on_each_pair's_order": {"agree": 2, "disagree": 0, "too_close_to_tell": 1}}, "all methods": {"on_each_member's_sign": {"agree": 3, "disagree": 0}, "on_each_pair's_order": {"agree": 2, "disagree": 0, "too_close_to_tell": 1}}, "HSE06-D3(BJ) against r²SCAN+rVV10": {"on_each_member's_sign": {"agree": 3, "disagree": 0}, "on_each_pair's_order": {"agree": 2, "disagree": 0, "too_close_to_tell": 1}, "mean_difference": 0.0867, "mean_absolute_difference_as_percent_of_the_mean_size": 10.2, "mean_absolute_difference_in_changes_between_members_as_percent_of_their_mean_size": 114.3}, "rev-vdW-DF2 against r²SCAN+rVV10": {"on_each_member's_sign": {"agree": 3, "disagree": 0}, "on_each_pair's_order": {"agree": 2, "disagree": 0, "too_close_to_tell": 1}, "mean_difference": 0.0533, "mean_absolute_difference_as_percent_of_the_mean_size": 6.3, "mean_absolute_difference_in_changes_between_members_as_percent_of_their_mean_size": 57.1}, "RPBE against r²SCAN+rVV10": {"on_each_member's_sign": {"agree": 3, "disagree": 0}, "on_each_pair's_order": {"agree": 2, "disagree": 0, "too_close_to_tell": 1}, "mean_difference": 0.38, "mean_absolute_difference_as_percent_of_the_mean_size": 44.7, "mean_absolute_difference_in_changes_between_members_as_percent_of_their_mean_size": 114.3}, "ωB97M-V on a cluster against r²SCAN+rVV10": {"on_each_member's_sign": {"agree": 2, "disagree": 0}, "on_each_pair's_order": {"agree": 1, "disagree": 0}, "mean_difference": 0.095, "mean_absolute_difference_as_percent_of_the_mean_size": 11.2, "mean_absolute_difference_in_changes_between_members_as_percent_of_their_mean_size": 157.1}}}, {"quantity": "the reaction energy, in eV", "methods_and_checks": [{"for": ["0, (*N)₂(*NH)ZrF, bond to *NH (a back bond)", "2, (*N)ZrF₃, bond to *N (a back bond)"], "about": "Plane-wave PAW DFT on slabs in VASP 6.6.1, with no zero-point terms. A learned potential proposed the structures, r²SCAN+rVV10 converged them, and any other method is a single point on those. Where 17 saddles from the same search were set against experiments, mostly for small molecules on silicon and metals, r²SCAN+rVV10's energy from the gas was off by 0.38 eV on average (70% of their mean size), and too low in 16. Against seven measured activation energies of eliminations from silanes, halodisilanes and germanes in the gas, r²SCAN+rVV10 with zero-point terms was off by 0.18 eV on average (8%), and missed our mark on the changes between like reactions (0.28 eV off, or about 100% of their mean size). On those molecules ωB97M-V (7%) and CCSD(T) (5%) met our marks. The highest step of one atom's removal didn't predict the measured activation energies of eight whole etches of Si and SiO₂, and missed our mark. Three of those, all by halogens or their atoms, had a stage for which no path to a stable product was found, and the other five were off by 0.8 eV on average (about 80%). These checks, and any counts of repeated searches, are from calculations in our DFT code, another code. The quickest 26 of 28 steps that were searched afresh in both codes had the same sort of outcome, though in one a search found only a part of the path. Their r²SCAN+rVV10 barriers and other energies differed by a mean 0.018 eV (under 2%), and by at most 0.05 eV but for two reaction energies (0.13 and 0.28 eV), whose searches probably found different products. The other 2 weren't compared. RPBE has no dispersion term, so can put a state that dispersion binds, as it does a large adsorbed molecule, far too high. The methods' agreement is therefore also counted without it. A value “on a cluster” is a hybrid's on the slab, corrected to the named method on a cluster that is cut from it, and so isn't independent of that hybrid's."}, {"for": ["1, (*N)₂ZrF₂, bond to *N (a back bond)"], "about": "Plane-wave PAW DFT on slabs in VASP 6.6.1, with no zero-point terms. A learned potential proposed the structures, r²SCAN+rVV10 converged them, and any other method is a single point on those. Where 17 saddles from the same search were set against experiments, mostly for small molecules on silicon and metals, r²SCAN+rVV10's energy from the gas was off by 0.38 eV on average (70% of their mean size), and too low in 16. Against seven measured activation energies of eliminations from silanes, halodisilanes and germanes in the gas, r²SCAN+rVV10 with zero-point terms was off by 0.18 eV on average (8%), and missed our mark on the changes between like reactions (0.28 eV off, or about 100% of their mean size). On those molecules ωB97M-V (7%) and CCSD(T) (5%) met our marks. The highest step of one atom's removal didn't predict the measured activation energies of eight whole etches of Si and SiO₂, and missed our mark. Three of those, all by halogens or their atoms, had a stage for which no path to a stable product was found, and the other five were off by 0.8 eV on average (about 80%). These checks, and any counts of repeated searches, are from calculations in our DFT code, another code. The quickest 26 of 28 steps that were searched afresh in both codes had the same sort of outcome, though in one a search found only a part of the path. Their r²SCAN+rVV10 barriers and other energies differed by a mean 0.018 eV (under 2%), and by at most 0.05 eV but for two reaction energies (0.13 and 0.28 eV), whose searches probably found different products. The other 2 weren't compared. RPBE has no dispersion term, so can put a state that dispersion binds, as it does a large adsorbed molecule, far too high. The methods' agreement is therefore also counted without it."}], "members": [{"member": "0, (*N)₂(*NH)ZrF, bond to *NH (a back bond)", "note": "Its own record lists a doubt. The bond may stay as a dative one, so this is an addition across it.", "r²SCAN+rVV10": -1.77, "HSE06-D3(BJ)": -1.58, "rev-vdW-DF2": -1.57, "RPBE": -1.05, "ωB97M-V on a cluster": -1.7}, {"member": "1, (*N)₂ZrF₂, bond to *N (a back bond)", "note": "Its own record lists a doubt.", "r²SCAN+rVV10": -1.41, "HSE06-D3(BJ)": -1.25, "rev-vdW-DF2": -1.31, "RPBE": -1.24}, {"member": "2, (*N)ZrF₃, bond to *N (a back bond)", "note": "Its own record lists a doubt.", "r²SCAN+rVV10": 0.34, "HSE06-D3(BJ)": 0.51, "rev-vdW-DF2": 0.17, "RPBE": -0.7, "ωB97M-V on a cluster": 0.52}], "agreement": {"margin": 0.03, "all methods but RPBE and ωB97M-V on a cluster": {"on_each_member's_sign": {"agree": 3, "disagree": 0}, "on_each_pair's_order": {"agree": 3, "disagree": 0}}, "all methods": {"on_each_member's_sign": {"agree": 2, "disagree": 1}, "on_each_pair's_order": {"agree": 2, "disagree": 1}}, "HSE06-D3(BJ) against r²SCAN+rVV10": {"on_each_member's_sign": {"agree": 3, "disagree": 0}, "on_each_pair's_order": {"agree": 3, "disagree": 0}, "mean_difference": 0.173, "mean_absolute_difference_as_percent_of_the_mean_size": 14.8, "mean_absolute_difference_in_changes_between_members_as_percent_of_their_mean_size": 1.4}, "rev-vdW-DF2 against r²SCAN+rVV10": {"on_each_member's_sign": {"agree": 3, "disagree": 0}, "on_each_pair's_order": {"agree": 3, "disagree": 0}, "mean_difference": 0.0433, "mean_absolute_difference_as_percent_of_the_mean_size": 13.4, "mean_absolute_difference_in_changes_between_members_as_percent_of_their_mean_size": 17.5}, "RPBE against r²SCAN+rVV10": {"on_each_member's_sign": {"agree": 2, "disagree": 1}, "on_each_pair's_order": {"agree": 2, "disagree": 1}, "mean_difference": -0.05, "mean_absolute_difference_as_percent_of_the_mean_size": 54.8, "mean_absolute_difference_in_changes_between_members_as_percent_of_their_mean_size": 83.4}, "ωB97M-V on a cluster against r²SCAN+rVV10": {"on_each_member's_sign": {"agree": 2, "disagree": 0}, "on_each_pair's_order": {"agree": 1, "disagree": 0}, "mean_difference": 0.125, "mean_absolute_difference_as_percent_of_the_mean_size": 11.8, "mean_absolute_difference_in_changes_between_members_as_percent_of_their_mean_size": 5.2}}}]}